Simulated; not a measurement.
{"formula": "LaMg2TaN4", "space_group": "Pmn2_1", "property": "dielectric response", "method": {"name": "r²SCAN perturbation theory, at 0 K", "program": "dft", "known_error": "In our tests against measurements, in r²SCAN, electronic permittivities over 5, in transition metals' compounds, were typically 16% too high (12 crystals), and static ones under 20 in those compounds were 13% off (10, mostly measured at room temperature)."}, "notes": ["The indices and the reflectance, at normal incidence, hold well below the gap and above the vibrations, and the polarisability is by Clausius and Mossotti's relation. A single permittivity is a mean over directions, and the single index and the reflectance follow from the mean electronic permittivity. The principal indices are listed lowest first, and the birefringence is their spread.", "Tensors have x along a and y in the plane of a and b, and a Born tensor is that of the atom at its site's listed position, with a row for each direction of the field. An element's sites are numbered in the structure's order.", "The listed frequencies are harmonic, at Γ and transverse, with each degenerate set given once. Stability away from Γ wasn't calculated.", "The static permittivity is for a cell that keeps its shape, so it leaves out any part from a piezoelectric strain.", "The values leave out spin–orbit coupling.", "The remaining notes are on the crystal's structure and ground state.", "The gap in r²SCAN is typically 20 to 30% too narrow, by our tests."], "caution": "Some of these results are doubtful; see the notes after them.", "values": {"static_permittivity": 12.8, "electronic_permittivity": 5.42, "ionic_permittivity": 7.37, "refractive_index": 2.33, "principal_refractive_indices": [2.259, 2.328, 2.397], "birefringence": 0.138, "reflectance_below_the_gap": 0.159, "electronic_polarisability_Å3_per_formula_unit": 17.1, "static_permittivity_tensor": [[12.8, 0, 0], [0, 11.2, 0], [0, 0, 14.4]], "electronic_permittivity_tensor": [[5.75, 0, 0], [0, 5.1, 0], [0, 0, 5.42]], "born_charges_e": [{"site": "La", "mean": 4.05, "tensor": [[4.8, 0, 0], [0, 3.49, -0.1], [0, -0.49, 3.86]]}, {"site": "Mg", "mean": 2.04, "tensor": [[1.86, -0.09, -0.08], [0.02, 2.22, 0.13], [0.22, -0.15, 2.04]]}, {"site": "Ta", "mean": 3.21, "tensor": [[3.65, 0, 0], [0, 2.67, -0.34], [0, -0.11, 3.32]]}, {"site": "N1", "mean": -2.66, "tensor": [[-1.71, 0, 0], [0, -3.36, -0.39], [0, -0.43, -2.91]]}, {"site": "N2", "mean": -2.72, "tensor": [[-1.68, 0, 0], [0, -2.36, 0.11], [0, 0.29, -4.12]]}, {"site": "N3", "mean": -2.98, "tensor": [[-4.39, 0.47, -0.47], [0.46, -2.44, 0.33], [-0.59, 0.33, -2.11]]}], "infrared_active_frequencies_cm-1": [100, 104, 131, 136, 150, 157, 162, 250, 269, 272, 273, 299, 308, 312, 328, 329, 347, 372, 384, 405, 408, 410, 469, 472, 498, 502, 514, 514, 626, 650, 659, 659, 700, 823, 839], "permittivity_that_each_adds": [0.06, 0.0, 0.27, 0.19, 1.01, 0.48, 0.44, 0.01, 0.07, 0.0, 0.27, 0.0, 0.0, 0.0, 0.16, 0.01, 0.7, 0.04, 0.0, 0.33, 0.04, 0.45, 0.24, 0.41, 0.49, 0.08, 0.16, 0.01, 0.0, 0.48, 0.73, 0.17, 0.08, 0.0, 0.01], "other_optical_frequencies_cm-1": [82, 176, 192, 254, 309, 377, 387, 481, 503, 695], "highest_polar_longitudinal_frequency_cm-1": 844}, "structure": {"cell": {"a": 7.399, "b": 5.925, "c": 5.478}, "sites": [["La", "2a", 0, 0.1785, 0], ["Mg", "4b", 0.2493, 0.3316, 0.4849], ["Ta", "2a", 0, 0.8061, 0.4801], ["N", "2a", 0, 0.1348, 0.5342], ["N", "2a", 0, 0.7853, 0.1264], ["N", "4b", 0.2159, 0.6612, 0.6066]], "relaxed_in": "r²SCAN", "starting_structure": "a calculated one from the Alexandria database"}, "ground_state": {"method": "r²SCAN", "program": "dft", "energy_above_hull_meV_per_atom": 15, "magnetic_order": "none"}, "notes_on_the_results": {"notes": ["The k-mesh may be coarse for the vibrations. It wasn't refined further, since a small error in their forces would change the static permittivity by under 4%.", "Of the 7.37 that the ions add to the mean permittivity, 1.01 comes from the vibration at 150 cm⁻¹ (kinetic energy 52% La and 37% Ta), 0.73 from that at 659 cm⁻¹ (92% N) and 0.70 from that at 347 cm⁻¹ (65% N and 34% Mg). The lowest vibration that adds 0.1 or more is at 131 cm⁻¹ (73% Ta and 14% La), and adds 0.27. The polar vibrations' mean frequency, weighted by what each adds and taken over inverse squares, is 234 cm⁻¹.", "The lowest optical vibration's kinetic energy is 61% La, 29% Ta and 10% N, and the highest one's 98% N."]}, "run_times": {"this_property": ["r²SCAN DFPT Γ-point phonons, permittivity and Born charges with their ground state (16 atoms, 36 k-points, further k-points of its own for the field's response): 78 s on 16 vCPUs (Intel Xeon)."]}}